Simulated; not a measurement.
{"formula": "Sc4AsSe2S", "space_group": "P2/m", "property": "Bader charges", "method": {"name": "r²SCAN, with Bader's analysis of the density", "program": "our DFT code", "known_error": "In our tests on over 100 crystals, our DFT code's and VASP's mean charges of an element differed by 0.01 e in the median, and by about 0.3 e at most, in perchlorates, where our DFT code's match a calculation with all the electrons."}, "notes": ["A Bader charge is not an oxidation state: in a salt it's usually smaller, and in an alloy it also counts how the atoms share the space.", "Our own script averages the atoms' charges, and gives any maximum of the density on a bond between two like atoms of a non-metal or metalloid to those atoms.", "Electrons between the atoms, as in an electride, count as an atom's unless the density has a maximum there."], "structure": {"cell": {"a": 6.593, "b": 3.812, "c": 6.668, "beta": 109.31}, "sites": [["Sc", "2m", 0.263, 0, 0.7734], ["Sc", "2n", 0.2481, 0.5, 0.2316], ["As", "1a", 0, 0, 0], ["Se", "1f", 0, 0.5, 0.5], ["Se", "1g", 0.5, 0, 0.5], ["S", "1e", 0.5, 0.5, 0]], "relaxed_in": "r²SCAN", "starting_structure": "a calculated one from the Alexandria database"}, "values": {"mean_charges_e": {"Sc": 1.62, "As": -1.88, "Se": -1.46, "S": -1.69}, "mean_basin_volumes_Å3": {"Sc": 11.2, "As": 29.1, "Se": 29.3, "S": 25.6}}, "ground_state": {"method": "r²SCAN", "program": "our DFT code", "energy_above_hull_meV_per_atom": 28, "magnetic_order": "none"}, "run_times": {"this_property": ["Our DFT code, r²SCAN single point with Bader charges (8 atoms, 560 k-points): 12 s on 16 vCPUs (AMD EPYC)."]}}